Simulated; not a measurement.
{"formula": "Ni13Ga3Ge6", "space_group": "P3_121", "property": "electric field gradients and quadrupole couplings", "method": {"name": "r²SCAN", "program": "our DFT code", "known_error": "In our tests on 74 crystals, 83 quadrupole couplings of various elements lay typically 10% from the measured ones, and within 25% four times in five, though small ones can be far off."}, "notes": ["The gradients are for atoms at rest. Vzz is the tensor's principal value of largest size. A coupling is the size of eQVzz/h, for the isotope's tabulated quadrupole moment Q (Stone, IAEA, INDC(NDS)-0833, 2021). A site's number counts its element's sites in the structure's order."], "caution": "Some of these results are doubtful; see the notes after them.", "values": {"sites": {"Ni1": {"Vzz_1e21_V_per_m2": -3.58, "asymmetry": 0.23, "isotope": "61Ni", "quadrupole_coupling_size_MHz": 14.0, "highest_NQR_line_MHz": 7.07}, "Ni2": {"Vzz_1e21_V_per_m2": -3.27, "asymmetry": 0.19, "isotope": "61Ni", "quadrupole_coupling_size_MHz": 12.8, "highest_NQR_line_MHz": 6.43}, "Ni3": {"Vzz_1e21_V_per_m2": 2.63, "asymmetry": 0.39, "isotope": "61Ni", "quadrupole_coupling_size_MHz": 10.3, "highest_NQR_line_MHz": 5.28}, "Ni4": {"Vzz_1e21_V_per_m2": 2.63, "asymmetry": 0.89, "isotope": "61Ni", "quadrupole_coupling_size_MHz": 10.3, "highest_NQR_line_MHz": 5.78}, "Ni5": {"Vzz_1e21_V_per_m2": 0.68, "asymmetry": 0.69, "isotope": "61Ni", "quadrupole_coupling_size_MHz": 2.66, "highest_NQR_line_MHz": 1.43}, "Ni6": {"Vzz_1e21_V_per_m2": -1.89, "asymmetry": 0.61, "isotope": "61Ni", "quadrupole_coupling_size_MHz": 7.4, "highest_NQR_line_MHz": 3.92}, "Ni7": {"Vzz_1e21_V_per_m2": 1.66, "asymmetry": 0.71, "isotope": "61Ni", "quadrupole_coupling_size_MHz": 6.49, "highest_NQR_line_MHz": 3.51}, "Ni8": {"Vzz_1e21_V_per_m2": 1.79, "asymmetry": 0.43, "isotope": "61Ni", "quadrupole_coupling_size_MHz": 6.99, "highest_NQR_line_MHz": 3.6}, "Ga1": {"Vzz_1e21_V_per_m2": -6.0, "asymmetry": 0.17, "Vzz_axis": "along c (towards a neighbouring Ni)", "isotope": "69Ga", "quadrupole_coupling_size_MHz": 24.8, "highest_NQR_line_MHz": 12.5}, "Ga2": {"Vzz_1e21_V_per_m2": -9.46, "asymmetry": 0.56, "Vzz_axis": "at right angles to c", "isotope": "69Ga", "quadrupole_coupling_size_MHz": 39.1, "highest_NQR_line_MHz": 20.6}, "Ge1": {"Vzz_1e21_V_per_m2": 10.6, "asymmetry": 0.71, "isotope": "73Ge", "quadrupole_coupling_size_MHz": 50.3, "highest_NQR_line_MHz": 8.03}, "Ge2": {"Vzz_1e21_V_per_m2": 11.0, "asymmetry": 0.11, "isotope": "73Ge", "quadrupole_coupling_size_MHz": 52.2, "highest_NQR_line_MHz": 8.69}, "Ge3": {"Vzz_1e21_V_per_m2": -9.93, "asymmetry": 0.9, "isotope": "73Ge", "quadrupole_coupling_size_MHz": 47.1, "highest_NQR_line_MHz": 7.3}}}, "structure": {"cell": {"a": 7.816, "c": 14.949}, "sites": [["Ni", "3a", 0.0063, 0, "1/3"], ["Ni", "3a", 0.4933, 0, "1/3"], ["Ni", "3b", 0.9984, 0, "5/6"], ["Ni", "6c", 0.0033, 0.4963, 0.8341], ["Ni", "6c", 0.0029, 0.5051, 0.3311], ["Ni", "6c", 0.1596, 0.8188, 0.24], ["Ni", "6c", 0.1659, 0.3403, 0.2493], ["Ni", "6c", 0.3219, 0.6638, 0.0869], ["Ga", "3b", 0.4892, 0, "5/6"], ["Ga", "6c", 0.1142, 0.8071, 0.7468], ["Ge", "6c", 0.1161, 0.3081, 0.4104], ["Ge", "6c", 0.1669, 0.8334, 0.4139], ["Ge", "6c", 0.3081, 0.6163, 0.9222]], "relaxed_in": "r²SCAN", "starting_structure": "a calculated one from the Materials Project"}, "ground_state": {"method": "r²SCAN", "program": "our DFT code", "energy_above_hull_meV_per_atom": 4, "magnetic_order": "none"}, "notes_on_the_results": {"notes": ["By Löwdin's projections, Ga1's p orbital along the axis of Vzz holds 0.94 electrons, and the two across it 0.77 each on average; Ga2's p orbital along the axis of Vzz holds 0.96 electrons, and the two across it 0.74 each on average. These counts move charge from anions to cations, so they compare only between sites with like neighbours, and to about 0.03 electron. In our tests such counts followed large changes of a gradient, but not always those of about 10%.", "The gradient at Ni1, Ni2, Ni3, Ni4, Ni5, Ni6, Ni7 and Ni8 is less sure than the known error says. In our repeats of gradients over 0.3 × 10²¹ V/m² that passed our other checks, our DFT code's and VASP's sizes differed by over a quarter at 17 of 48 sites of Ni and 12 of 44 of Ir, against 4% of all others.", "At Ni1, Ni2, Ni3, Ni4, Ni5, Ni6, Ni7, Ni8, Ge1, Ge2 and Ge3, a coarser mesh of k-points may change the gradient by up to a quarter, or by 0.04 × 10²¹ V/m² where it is small.", "Where the asymmetry is near 1, Vzz's sign and axis say little."]}, "run_times": {"this_property": ["Our DFT code, r²SCAN single point with electric field gradients, 2 runs (66 atoms): 4.7 min (196 k-points) and 4.8 min (81 k-points) on 16 vCPUs.", "Our DFT code, r²SCAN single point (66 atoms, 196 k-points): 8.0 min on 16 vCPUs (AMD EPYC).", "Together these used 4.7 vCPU-hours."]}}